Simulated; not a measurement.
{"formula": "AgPbF6", "space_group": "P-1", "property": "altermagnetism and spin splitting", "method": {"name": "r²SCAN", "program": "dft", "known_error": "Its classing of a given order agreed with a second analysis for all 137 antiferromagnets in our tests, so it is as sure as the calculated order and structure."}, "notes": ["The values leave out spin–orbit coupling.", "The remaining notes are on the crystal's structure and ground state.", "r²SCAN can choose the wrong magnetic order, or give one to a crystal that really has none."], "caution": "The crystal's structure or ground state is in some doubt; see the notes after the results.", "values": {"is_altermagnet": false, "largest_spin_moment_within_a_sphere_μB": 0.59}, "structure": {"cell": {"a": 5.189, "b": 5.221, "c": 5.785, "alpha": 88.93, "beta": 65.84, "gamma": 61.49}, "sites": [["Ag", "1a", 0, 0, 0], ["Pb", "1g", 0, 0.5, 0.5], ["F", "2i", 0.1368, 0.1096, 0.2613], ["F", "2i", 0.1702, 0.2424, 0.7484], ["F", "2i", 0.4539, 0.4332, 0.2724]], "relaxed_in": "r²SCAN", "starting_structure": "a calculated one from the Materials Project"}, "ground_state": {"method": "r²SCAN", "program": "dft", "energy_above_hull_meV_per_atom": 2, "magnetic_order": "antiferromagnetic"}, "notes_on_the_results": {"notes": ["In the calculated order, spins are parallel out to 5.19 Å, and opposed in all of the Ag–Ag pairs at 5.22 Å and in all at 5.32 Å. The real crystal's pattern can be another.", "It isn't an altermagnet, since a translation takes one spin's atoms to the other's, which makes the two spins' bands the same at every k-point. None of the orders that were searched is one.", "The remaining notes are on the crystal's structure and ground state.", "Without a U, the gap in r²SCAN of a compound with moments on an open d shell can be several times too narrow."]}}